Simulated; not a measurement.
{"formula": "HfTiAs2Te2", "space_group": "Imm2", "property": "optical response and colour of a metal", "method": {"name": "r²SCAN", "program": "dft", "known_error": "In our tests on 21 metals, its reflectance near 633 nm missed the measured one by 4 percentage points in the median, but by 19 to 28 in copper, TiN and AuAl₂, and in an earlier test by 38 in VN."}, "notes": ["The spectrum is that of independent particles, without local fields or spin–orbit coupling. The free electrons' damping isn't calculated, but taken as 0.1 eV. The transitions between bands are smeared by 0.1 eV, and their lifetimes, which would smooth peaks and dips, are left out.", "A reflectance is a flat surface's at normal incidence, and the colour is that of its mirror reflection in daylight. They and ε are means over polarisations. The film is free-standing and has that mean ε, and the sunlight is AM1.5G. The sphere is far smaller than the wavelength, and a value for a range is a mean over photon energy. The dip is the lowest clear local minimum from 390 to 750 nm, and its place is only rough."], "caution": "Some of these results are doubtful; see the notes after them.", "values": {"unscreened_plasma_energy_of_free_electrons_eV": null, "polarisation_of_plasmon_and_onset": "none, as they are those of the mean ε", "lowest_plasmon_eV": null, "interband_onset_eV": null, "reflectance_percent": {"450 nm": 48, "550 nm": 46, "633 nm": 48, "650 nm": 49}, "permittivity_at_633_nm": {"ε1": 7.0, "ε2": 18}, "dip_in_reflectance": {"wavelength_nm": 530, "reflectance_percent": 46}, "interband_ε2": {"0.5 eV": 26, "0.75 eV": 22, "1 eV": 27, "1.25 eV": 39, "1.5 eV": 24, "2 eV": 18, "3 eV": 16, "5 eV": 11}, "colour_CIELAB": {"L*": 74, "a*": 2, "b*": -1, "C*": 2}, "sunlight_absorbed_by_an_opaque_piece_percent": 49, "daylight_through_a_10_nm_film_percent": 26, "width_of_hyperbolic_range_eV": 0.0, "absorption_of_a_small_sphere_in_water_um2_per_um3": {"400 to 700 nm": 11, "700 to 1350 nm": 4.1}, "mean_interband_ε2_from_800_to_2500_nm": 29}, "structure": {"cell": {"a": 3.658, "b": 5.338, "c": 13.165}, "sites": [["Hf", "2a", 0, 0, 0], ["Ti", "2a", 0, 0, 0.237], ["As", "4d", 0, 0.2447, 0.623], ["Te", "2b", 0, 0.5, 0.3252], ["Te", "2b", 0, 0.5, 0.9042]], "relaxed_in": "r²SCAN", "starting_structure": "a calculated one from the Open Quantum Materials Database"}, "ground_state": {"method": "r²SCAN", "program": "dft", "energy_above_hull_meV_per_atom": 33, "magnetic_order": "none"}, "notes_on_the_results": {"notes": ["In this method it is a semimetal, whose few free carriers depend on how the Fermi level is smeared. Their plasma energy comes out about 1.5 eV (1.8 along a, 1.2 along b and 1.4 along c), which is too rough to count as a value, and the plasmon gets none either.", "Up to 8 eV, the mean ε₂ of the transitions between bands has a local peak of 48 at 1.2 eV. It is already over 1 at 0.3 eV, the lowest energy that is looked at, so no onset is given.", "At 633 nm, depending on the polarisation, it reflects 46% along a, 53% along b and 45% along c, a contrast of 7 points by the unrounded values.", "The absorption of a small sphere of it in water has no strong, clear peak between 0.5 and 5 eV, but rises to 47 μm² per μm³ by 5 eV. The sphere's plasmon needs ε₁ near −3.5 and a small ε₂.", "From 3.38 eV to 4.60 eV, ε₁ is negative for one polarisation and positive for another, and that is the widest of several such stretches. But to count as hyperbolic it has to be larger in size than ε₂ in both, and no such range is 0.05 eV wide. Within that stretch it comes nearest at 3.60 eV, where ε is 3.2 + 11i along a, −2.6 + 16i along b and 0.90 + 16i along c."]}, "run_times": {"this_property": ["r²SCAN single point with independent-particle optics (6 atoms, 480 k-points, 240-point k-mesh for the optics, 98 bands, k·p interpolation between the k-points): 93 s on 4 vCPUs (AMD EPYC)."]}}